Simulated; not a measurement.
{"formula": "C8H24FeN2Se10Sn4", "space_group": "I-4", "property": "magnetic ground state among collinear orders", "method": {"name": "r²SCAN+rVV10", "program": "dft", "known_error": "On insulators without a U in our tests, it told rightly whether a magnet has a net moment or is an antiferromagnet in 124 of 135, missed measured ordered moments by 0.4 μB on average, and gave an order to 9 of 22 that really have none. Its competing phases and elements may have used any of our builds. Put on one zero, their energies agreed within 0.13 meV per atom in nine of ten, but about one magnetic run in fifty ended in another state."}, "notes": ["The moments are spins alone, and a site's is that within a sphere whose radius is about 0.4 of its atom's shortest bond.", "A label such as Se3 counts that element's sites, in the structure's order.", "The values with spin–orbit coupling rest on a further run, with no atom moved and the spins started along c. All the others leave it out.", "Without a U, the gap in r²SCAN+rVV10 of a compound with moments on an open d shell can be several times too narrow."], "caution": "Some of these results are doubtful; see the notes after them.", "structure": {"cell": {"a": 9.816, "c": 15.344}, "sites": [["N", "2a", 0, 0, 0], ["N", "2c", 0, 0.5, 0.25], ["H", "8g", 0.0226, 0.15, 0.0963], ["H", "8g", 0.0557, 0.3624, 0.1519], ["H", "8g", 0.0527, 0.7066, 0.2354], ["H", "8g", 0.0649, 0.1384, 0.9029], ["H", "8g", 0.0944, 0.378, 0.3454], ["H", "8g", 0.1021, 0.8118, 0.0143], ["Fe", "2b", 0, 0, 0.5], ["Sn", "8g", 0.0793, 0.3097, 0.6563], ["C", "8g", 0.0324, 0.6194, 0.1934], ["C", "8g", 0.0593, 0.8906, 0.0562], ["Se", "4f", 0, 0.5, 0.5538], ["Se", "8g", 0.1153, 0.7811, 0.7489], ["Se", "8g", 0.118, 0.8165, 0.4266]], "relaxed_in": "r²SCAN+rVV10", "starting_structure": "a measured one from the Crystallography Open Database"}, "values": {"magnetic_order": "ferromagnetic", "kind_of_order_is_decided_in_this_method": false, "net_moment_μB_per_formula_unit": 4.0, "magnetisation_T": 0.063, "site_moments_μB": {"Fe": 3.35, "Se3": 0.05}, "with_spin_orbit": {"sizes_of_spin_moments_μB": {"Fe": 3.35}, "net_spin_moment_μB_per_formula_unit": 4.0}, "without_it_on_the_same_k_points": {"sizes_of_spin_moments_μB": {"Fe": 3.35}, "net_spin_moment_μB_per_formula_unit": 4.0}, "list_of_orders": [{"order": "spins opposed in none of the Fe–Fe pairs at 9.82 Å and all at 10.35 Å", "energy_meV_per_magnetic_atom": -0.9}, {"order": "spins opposed in half of the Fe–Fe pairs at 9.82 Å and half at 10.35 Å", "energy_meV_per_magnetic_atom": -0.3}, {"order": "spins opposed in all of the Fe–Fe pairs at 9.82 Å and half at 10.35 Å", "energy_meV_per_magnetic_atom": 0.0}, {"order": "parallel spins", "energy_meV_per_magnetic_atom": 0}]}, "ground_state": {"method": "r²SCAN+rVV10", "program": "dft", "energy_above_hull_meV_per_atom": 79}, "notes_on_the_results": {"notes": ["By their coarse meshes of k-points, the list's energies can be several meV off.", "The magnetic order is undecided, since the lowest states are too close to rank with confidence. One of them has opposed spins and no net moment, and the values are for another. The spins lie 9.8 Å or more apart and hardly couple, so they would be paramagnetic at all but the lowest temperatures.", "No state is clearly lower than this one, of those found from five collinear starts. The list's distances and energies, per Fe, are from rougher runs with fewer k-points, on the structure relaxed from parallel spins. With the full k-points, and relaxed only where that promised a gain, the best other state lies 0.8 meV per Fe lower. That is so slight that parallel spins are shown by convention. In the rougher runs, an opposed order at −0.3 meV per Fe has a gap in r²SCAN+rVV10 that is 0.06 eV wider than parallel spins'. The list leaves out the state without moments, which lies at +2558.", "Other spin states of Fe were relaxed from the one that is given, of a net 4 μB per Fe, with any net moment held. They kept its symmetry, so another distortion could lower them. The state of 2 μB lies 817 meV per Fe higher, and has no gap, so it may well need such a distortion. Removing the spin costs 2.6 eV with no atom moved, so that wasn't relaxed."]}}